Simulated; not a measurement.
{"formula": "Mg5ZnO6", "space_group": "C2/m", "property": "core-level shift in X-ray photoemission", "of": {"line": "O 1s", "reference": "IrO₂, in space group 136"}, "method": {"name": "r²SCAN without spin–orbit coupling, with a core electron taken out of one atom in a supercell of 60 atoms, and the valence electrons relaxed (ΔSCF). Our own script subtracts the reference crystal's result", "program": "VASP 6.6.1, with our DFT code and pydefect 0.10.1 for a charged supercell's images", "known_error": "In our tests on 16 lines of oxides with a gap, 11 shifts were 0.4 to 1.5 eV above the measured ones, by 1.1 on average, and the others, which were Ti's and those of the narrow-gap Bi₂O₂Se, were up to 0.8 below them."}, "notes": ["The hole leaves the supercell charged. The screening part includes a correction of +0.77 eV for its periodic images, with the electrons' permittivity of 3.2 that our DFT code gives in r²SCAN.", "Counted from the valence band's top, as the known error's measurements of such crystals are too, a shift tells as much of that top as of the atom's charge. Counted from the Fermi level, as most spectra are, the line would lie higher by up to that top's real distance from the conduction band. The top is r²SCAN's, whose error differs between kinds of state, so a small shift between two crystals with unlike tops may be the functional's.", "The sites of O are numbered as the structure lists them, and a value without a site is the mean over its atoms.", "A positive shift is a higher binding energy than the reference's. The initial-state part is from the level's depth in the ground state, and the screening part is positive where the hole is screened less well than in the reference. Satellites, vibrations and surfaces are left out.", "The level's depth is from the crystal's own cell, and the screening part from two runs of the supercell with the same settings, with the hole and without. There the hole's atom is a species of its own, and the others may have softer PAW files.", "The reference was calculated at its measured structure.", "The remaining notes are on the crystal's structure and ground state.", "The gap in r²SCAN is typically 20 to 30% too narrow, by our tests."], "structure": {"cell": {"a": 5.164, "b": 8.94, "c": 5.163, "beta": 109.51}, "sites": [["Mg", "2a", 0, 0, 0], ["Mg", "4g", 0, 0.3346, 0], ["Mg", "4h", 0, 0.1669, 0.5], ["Zn", "2d", 0, 0.5, 0.5], ["O", "4i", 0.2467, 0, 0.7535], ["O", "8j", 0.2472, 0.1687, 0.2479]], "relaxed_in": "r²SCAN", "starting_structure": "a calculated one from the Alexandria database"}, "values": {"binding_energy_from_the_valence_band_top_eV": 528.56, "binding_energy_shift_eV": -1.44, "initial_state_part_eV": -3.71, "screening_part_eV": 2.28, "binding_energy_from_the_valence_band_top_by_site_eV": {"O1": 528.6, "O2": 528.55}, "binding_energy_shift_by_site_eV": {"O1": -1.4, "O2": -1.45}, "initial_state_part_by_site_eV": {"O1": -3.69, "O2": -3.73}, "screening_part_by_site_eV": {"O1": 2.29, "O2": 2.27}, "counted_from": "the valence band's top", "reference_counted_from": "the Fermi level"}, "ground_state": {"method": "r²SCAN", "program": "our DFT code", "energy_above_hull_meV_per_atom": 15, "magnetic_order": "none"}, "run_times": {"this_property": ["Our DFT code, r²SCAN DFPT permittivity and Born charges with their ground state (12 atoms, 84 k-points, further k-points of its own for the field's response): 10 s on 16 vCPUs (AMD EPYC).", "pydefect, image-charge correction: 2 s on 4 vCPUs (Intel Xeon).", "Its runs, timed or not, include those on its reference."]}}